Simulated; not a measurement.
{"formula": "C14H9ClF2O2S", "space_group": "P-1", "property": "effective masses", "method": {"name": "r²SCAN+rVV10 without spin–orbit coupling or phonons, as the bare bands' conductivity masses, averaged over each edge's carriers at 300 K", "program": "The DFT code and BoltzTraP2 26.3.1"}, "notes": ["A carrier's mass is the harmonic mean over directions.", "The distance to the next band is the least at one k-point, among the states within 0.1 eV of the edge.", "A density-of-states mass gives the effective density of states at 300 K, and can lie under the conductivity mass where a band isn't parabolic.", "Values are capped at 50 mₑ. A heavier mass is only rough, and the interpolation's noise can make it far too light.", "Coordinates of k are in the reciprocal axes of the conventional cell.", "The remaining notes are on the crystal's structure and ground state.", "In a crystal of molecules, the gap in r²SCAN+rVV10 was typically 35 to 45% narrower than by G₀W₀ in our tests."], "caution": "Some of these results are doubtful; see the notes after them.", "structure": {"cell": {"a": 6.825, "b": 7.905, "c": 12.791, "alpha": 98.23, "beta": 93.95, "gamma": 109.53}, "sites": [["C", "2i", 0.0585, 0.0029, 0.3087], ["C", "2i", 0.1209, 0.2572, 0.4621], ["C", "2i", 0.1429, 0.1982, 0.3568], ["C", "2i", 0.1654, 0.8897, 0.299], ["C", "2i", 0.2057, 0.4406, 0.5045], ["C", "2i", 0.2275, 0.0205, 0.9395], ["C", "2i", 0.2345, 0.9102, 0.0137], ["C", "2i", 0.2463, 0.9618, 0.8339], ["C", "2i", 0.2466, 0.33, 0.2988], ["C", "2i", 0.2584, 0.7435, 0.9804], ["C", "2i", 0.2753, 0.7969, 0.8017], ["C", "2i", 0.2814, 0.686, 0.8756], ["C", "2i", 0.3101, 0.571, 0.4468], ["C", "2i", 0.3307, 0.5138, 0.3416], ["H", "2i", 0.0399, 0.1609, 0.5105], ["H", "2i", 0.0878, 0.7478, 0.2626], ["H", "2i", 0.2097, 0.1512, 0.9634], ["H", "2i", 0.2227, 0.9536, 0.0965], ["H", "2i", 0.2921, 0.7555, 0.7195], ["H", "2i", 0.3029, 0.5569, 0.8523], ["H", "2i", 0.3315, 0.9364, 0.3277], ["H", "2i", 0.3763, 0.7137, 0.4836], ["H", "2i", 0.4149, 0.6093, 0.2936], ["O", "2i", 0.2673, 0.2773, 0.7859], ["O", "2i", 0.3222, 0.0465, 0.6472], ["S", "2i", 0.2161, 0.0896, 0.7362], ["Cl", "2i", 0.2633, 0.603, 0.0719], ["F", "2i", 0.187, 0.4933, 0.6073], ["F", "2i", 0.2657, 0.2759, 0.1961]], "relaxed_in": "r²SCAN+rVV10", "starting_structure": "a measured one from the Crystallography Open Database"}, "values": {"electron_mass_mₑ": 5.6, "electron_masses_by_direction_mₑ": {"at 3° from [101]": 2.1, "at 19° from the normal to the ac plane": 23, "at 20° from [1−1−1]": 36}, "electron_density_of_states_mass_mₑ": 7.8, "effective_density_of_conduction_states_at_300_K_per_cm3": 5.5e+20, "conduction_bottom_at": "Γ", "distance_to_the_next_conduction_band_eV": 0.01, "hole_mass_mₑ": 41, "hole_masses_by_direction_mₑ": {"at 3° from a": 16, "at 15° from [011]": "over 50", "at 22° from [01−1]": "over 50"}, "hole_density_of_states_mass_mₑ": 15, "effective_density_of_valence_states_at_300_K_per_cm3": 1.4e+21, "valence_top_at": "zone-boundary point k = (0, 0, 0.5)", "distance_to_the_next_valence_band_eV": 0.07}, "ground_state": {"method": "r²SCAN+rVV10", "program": "dft", "energy_above_hull_meV_per_atom": 309, "magnetic_order": "none"}, "notes_on_the_results": {"notes": ["The valence band comes within 0.02 eV of its top at Γ too.", "Holes, whose edge lies at the zone-boundary point k = (0, 0, 0.5): 15.9 mₑ at 3° from a, 130 at 15° from [011] and 480 at 22° from [01−1], with a harmonic mean of 41.2. Their band comes within 0.02 eV of that edge at Γ, where the gap counts as direct. Their density-of-states mass, with all bands and valleys, is 14.8 mₑ. At the edge's own wavevector, the next band lies 0.28 eV lower. Among the states within 0.1 eV of the edge, that vertical distance falls to about 0.07 eV.", "A check of the slopes at some points suggests that the interpolation makes the electrons about 8% too heavy.", "The remaining notes are on the crystal's structure and ground state.", "Its volume ends 7% smaller than in the measured structure from which it began. The calculation leaves out thermal and zero-point expansion."], "on_the_method": {"known_error": "We have no test on crystals of molecules or on bands as narrow as its electrons' and holes', whose masses depend strongly on the functional, and whose real carriers often hop as small polarons."}}, "run_times": {"this_property": ["r²SCAN+rVV10 single point with band energies, 6 runs (58 atoms, 18 k-points): from 6 s (bands at 1 k-point) to 1.7 min (bands at 320 k-points) on 16 vCPUs, summing to 5.2 min.", "BoltzTraP2, band interpolation and Boltzmann transport (58 atoms, 5 bands, 449 irreducible k-points): 5 s on 4 vCPUs (Intel Xeon).", "Together these used 84 vCPU-minutes."]}}